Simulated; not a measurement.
{"formula": "Ti8InSb2", "space_group": "C2/m", "property": "Bader charges", "method": {"name": "r²SCAN, with Bader's analysis of the density", "program": "our DFT code", "known_error": "In our tests on over 100 crystals, our DFT code's and VASP's mean charges of an element differed by 0.01 e in the median, and by about 0.3 e at most, in perchlorates, where our DFT code's match a calculation with all the electrons."}, "notes": ["Sites are numbered by element in the order of the structure's list, and are given only where an element's atoms differ by 0.05 e or more.", "A Bader charge is not an oxidation state: in a salt it's usually smaller, and in an alloy it also counts how the atoms share the space.", "Our own script averages the atoms' charges, and gives any maximum of the density on a bond between two like atoms of a non-metal or metalloid to those atoms.", "Electrons between the atoms, as in an electride, count as an atom's unless the density has a maximum there.", "The values leave out spin–orbit coupling.", "The remaining notes are on the crystal's structure and ground state.", "r²SCAN can give a metal moments that are too large, or that the real one lacks, and can choose the wrong order."], "caution": "The crystal's structure or ground state is in some doubt; see the notes after the results.", "structure": {"cell": {"a": 15.994, "b": 3.843, "c": 7.138, "beta": 110.97}, "sites": [["Ti", "4i", 0.0804, 0, 0.4523], ["Ti", "4i", 0.1762, 0, 0.9245], ["Ti", "4i", 0.3532, 0, 0.7825], ["Ti", "4i", 0.4572, 0, 0.2587], ["In", "2a", 0, 0, 0], ["Sb", "4i", 0.2924, 0, 0.3342]], "relaxed_in": "r²SCAN", "starting_structure": "a calculated one from the Alexandria database"}, "values": {"mean_charges_e": {"Ti": 0.59, "In": -1.43, "Sb": -1.65}, "charges_of_unlike_sites_e": {"Ti1": 0.41, "Ti2": 0.66, "Ti3": 0.74, "Ti4": 0.54}, "mean_basin_volumes_Å3": {"Ti": 14.9, "In": 26.9, "Sb": 29.4}}, "ground_state": {"method": "r²SCAN", "program": "our DFT code", "energy_above_hull_meV_per_atom": 54, "magnetic_order": "antiferromagnetic"}, "notes_on_the_results": {"notes": ["The remaining notes are on the crystal's structure and ground state.", "In its magnetic order, a distortion shifts atoms by up to 0.01 Å, which is averaged out in the structure that is given."]}, "run_times": {"this_property": ["Our DFT code, r²SCAN single point with Bader charges (22 atoms, 240 k-points, spin-polarised): 2.2 min on 16 vCPUs (AMD EPYC)."]}}